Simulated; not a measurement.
{"formula": "NaLi2AsO4", "space_group": "Pmn2_1", "property": "quasiparticle band gap", "method": {"name": "G₀W₀ from r²SCAN, without phonons or spin–orbit coupling, but for the values that name the coupling", "program": "dft", "known_error": "In our tests on 11 crystals to which it gave over 7 eV, G₀W₀ from r²SCAN missed the measured band gap by 0.45 eV on average and by up to 0.9, and was too wide in all five oxides and too narrow in three of four fluorides."}, "notes": ["For the gap with spin–orbit coupling, each band edge is moved as the coupling moves it in r²SCAN.", "Excitons absorb light below this gap: by some tens of meV in a covalent semiconductor, by up to several tenths of an eV in an oxide, and by 1 to 4 eV where molecular ions or separate groups, such as NO₂⁻ or VO₄³⁻, hold them.", "The DFT code gives the quasiparticle levels, and our own scripts extrapolate them in plane waves and k-points and interpolate them onto a denser mesh of k-points.", "Coordinates of k are in the reciprocal axes of the conventional cell."], "values": {"band_gap_eV": 7.8, "gap_type": "indirect", "valence_top_at": "zone-boundary point k = (0, 0.5, 0)", "conduction_bottom_at": "Γ", "least_direct_gap_eV": 7.93, "least_direct_gap_at": "Γ", "numerical_error_eV": 0.09, "quasiparticle_weight_at_valence_top": 0.79, "quasiparticle_weight_at_conduction_bottom": 0.86, "gap_between_the_same_states_in_r²SCAN_eV": 4.94, "gap_between_the_same_states_with_bare_exchange_eV": 14.9, "band_gap_with_spin_orbit_eV": 7.8, "least_direct_gap_with_spin_orbit_eV": 7.93}, "structure": {"cell": {"a": 6.999, "b": 5.174, "c": 5.025}, "sites": [["Na", "2a", 0, 0.2149, 0], ["Li", "4b", 0.2497, 0.3209, 0.4847], ["As", "2a", 0, 0.8105, 0.4751], ["O", "2a", 0, 0.1332, 0.5384], ["O", "2a", 0, 0.7691, 0.1399], ["O", "4b", 0.1977, 0.6722, 0.6044]], "relaxed_in": "r²SCAN", "starting_structure": "a calculated one from the Materials Project"}, "ground_state": {"method": "r²SCAN", "program": "dft", "energy_above_hull_meV_per_atom": 0, "band_gap_eV": 4.94, "magnetic_order": "none"}, "notes_on_the_results": {"notes": ["On 32 k-points, with the screening and the empty bands cut off at 100 eV, G₀W₀'s gap is an unconverged 7.34 eV. Extrapolating the mesh, from 16 and 32 points, changes that by −0.01 eV. Extrapolating the basis, by runs with harder PAW files and cutoffs of up to 260 eV on a coarser mesh, and by a remainder that is fitted to higher cutoffs in small cells, changes it by +0.46 eV. The numerical error is about ±0.09 eV, mostly from the basis.", "Leaving out phonons usually makes so wide a gap wider than the real one, but G₀W₀ itself can fall short here, and the two errors then partly cancel: against measured gaps with the phonons' narrowing removed, G₀W₀ from r²SCAN was 0.3 eV too narrow in MgO and 0.9 in LiF.", "Spin–orbit coupling changes r²SCAN's gap by under 0.02 eV."]}, "run_times": {"this_property": ["G₀W₀@r²SCAN quasiparticle energies with their ground state, 5 runs (16 atoms): from 15 s (4 k-points, 467 bands, 100 eV screening cutoff) to 2.0 min (32 k-points, 467 bands, 100 eV screening cutoff) on 4 vCPUs (Intel Xeon), summing to 4.6 min.", "G₀W₀@r²SCAN quasiparticle energies with their ground state (16 atoms, 4 k-points, 1,786 bands, 260 eV screening cutoff): 34 s on 16 vCPUs (Intel Xeon).", "r²SCAN single point with band energies (16 atoms, 72 k-points, bands at 7 k-points): 21 s on 4 vCPUs (Intel Xeon).", "r²SCAN+SOC single point with band energies (16 atoms, 72 k-points, with a search for the band edges over many further k-points): 9 s on 16 vCPUs (AMD EPYC).", "Together these used 31 vCPU-minutes."]}}